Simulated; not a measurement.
{"formula": "Ag5Au6Zn", "space_group": "C2/m", "property": "Bader charges", "method": {"name": "r²SCAN, with Bader's analysis of the density", "program": "our DFT code", "known_error": "In our tests on over 100 crystals, our DFT code's and VASP's mean charges of an element differed by 0.01 e in the median, and by about 0.3 e at most, in perchlorates, where our DFT code's match a calculation with all the electrons."}, "notes": ["A Bader charge is not an oxidation state: in a salt it's usually smaller, and in an alloy it also counts how the atoms share the space.", "Our own script averages the atoms' charges, and gives any maximum of the density on a bond between two like atoms of a non-metal or metalloid to those atoms.", "Electrons between the atoms, as in an electride, count as an atom's unless the density has a maximum there.", "The values leave out spin–orbit coupling."], "caution": "The crystal's structure or ground state is in some doubt; see the notes after the results.", "structure": {"cell": {"a": 9.487, "b": 8.688, "c": 5.066, "beta": 99.71}, "sites": [["Ag", "2a", 0, 0, 0], ["Ag", "4g", 0, 0.3336, 0], ["Ag", "4h", 0, 0.1681, 0.5], ["Au", "4i", 0.2542, 0, 0.741], ["Au", "8j", 0.2455, 0.3356, 0.751], ["Zn", "2d", 0, 0.5, 0.5]], "relaxed_in": "r²SCAN", "starting_structure": "a calculated one from the Alexandria database"}, "values": {"mean_charges_e": {"Ag": 0.14, "Au": -0.21, "Zn": 0.54}, "mean_basin_volumes_Å3": {"Ag": 16.3, "Au": 18.6, "Zn": 12.7}}, "ground_state": {"method": "r²SCAN", "program": "our DFT code", "energy_above_hull_meV_per_atom": 42, "magnetic_order": "none"}, "notes_on_the_results": {"notes": ["The remaining notes are on the crystal's structure and ground state.", "Another structure of this formula, one from Alexandria in space group Cmmm, lies 29 meV per atom below the crystal."]}, "run_times": {"this_property": ["Our DFT code, r²SCAN single point with Bader charges (12 atoms, 500 k-points): 34 s on 16 vCPUs (Intel Xeon)."]}}